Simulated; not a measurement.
{"formula": "SrCaI2Br2", "space_group": "C2/m", "property": "band gap", "method": {"name": "HSE06, without phonons or spin–orbit coupling, but for the values that name the coupling", "program": "dft"}, "notes": ["The change that spin–orbit coupling makes to the gap is from HSE06 made self-consistent with it.", "Coordinates of k are in the reciprocal axes of the conventional cell."], "values": {"band_gap_eV": 4.91, "gap_type": "indirect", "valence_top_at": "Γ", "conduction_bottom_at": "zone-boundary point k = (1, 0, 0)", "least_direct_gap_eV": 5.07, "least_direct_gap_at": "Γ", "band_gap_with_spin_orbit_eV": 4.67, "least_direct_gap_with_spin_orbit_eV": 4.83}, "structure": {"cell": {"a": 15.292, "b": 4.503, "c": 7.777, "beta": 118.59}, "sites": [["Sr", "2a", 0, 0, 0], ["Ca", "2d", 0, 0.5, 0.5], ["I", "4i", 0.1363, 0, 0.7787], ["Br", "4i", 0.3878, 0, 0.713]], "relaxed_in": "r²SCAN+rVV10", "starting_structure": "a calculated one, made by putting other elements into a structure from the Materials Project or the Crystallography Open Database and relaxing it with the learned potential PET-OMat"}, "ground_state": {"method": "r²SCAN+rVV10", "program": "dft", "energy_above_hull_meV_per_atom": 42, "band_gap_eV": 4.25, "band_gap_with_spin_orbit_eV": 4.03, "magnetic_order": "none"}, "notes_on_the_results": {"on_the_method": {"known_error": "In our tests on ten ionic halides to which it gave 4 to 6 eV, HSE06 was 1.1 to 2.6 eV narrower than the measured band gap."}}, "run_times": {"this_property": ["HSE06 single point with band energies (6 atoms, 36 k-points, bands at 4 k-points): 11 s on 16 vCPUs (Intel Xeon).", "HSE06 single point (6 atoms, 16 k-points): 9 s on 16 vCPUs (AMD EPYC).", "HSE06+SOC single point (6 atoms, 16 k-points): 22 s on 16 vCPUs (Intel Xeon).", "Together these used 11 vCPU-minutes."]}}